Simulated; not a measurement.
{"formula": "CaLa6Zn5", "space_group": "Cmmm", "property": "plasma frequency and Fermi velocity", "method": {"name": "r²SCAN", "program": "The DFT code and BoltzTraP2 26.3.1", "known_error": "In our tests on 28 metals, its plasma frequencies missed the measured ones by 13% in the median and were mostly too high, most of all in the magnets Fe and FeSn, at 1.7 and 2.6 times the measured."}, "notes": ["BoltzTraP2 interpolated the bands from 1881 irreducible k-points. The sums over the Fermi surface are at 300 K, without spin–orbit coupling. The plasma frequency is Drude's, unscreened. All electrons are taken to have one mean free path λ, which isn't calculated. Correlations that make electrons heavier are left out."], "structure": {"cell": {"a": 5.375, "b": 16.381, "c": 7.569}, "sites": [["Ca", "2a", 0, 0, 0], ["La", "4l", 0, 0.5, 0.2813], ["La", "8n", 0, 0.1769, 0.2586], ["Zn", "2d", 0, 0, 0.5], ["Zn", "4i", 0, 0.3519, 0], ["Zn", "4j", 0, 0.3348, 0.5]], "relaxed_in": "r²SCAN", "starting_structure": "a calculated one from the Alexandria database"}, "values": {"plasma_frequency_eV": 2.26, "rms_fermi_velocity_1e5_m_per_s": 2.61, "resistivity_times_mean_free_path_1e-16_ohm_m2": 27.3, "lowest_plasma_frequency_eV": 2.09, "highest_plasma_frequency_eV": 2.42, "resistivity_times_mean_free_path_along_best_axis_1e-16_ohm_m2": 24.9, "resistivity_times_mean_free_path_along_worst_axis_1e-16_ohm_m2": 30.9}, "ground_state": {"method": "r²SCAN", "program": "dft", "energy_above_hull_meV_per_atom": 45, "magnetic_order": "none"}, "notes_on_the_results": {"notes": ["The plasma frequency is 2.42 eV along a, 2.26 along c and 2.09 along b, with a root mean square of 2.26. On their own k-mesh, these sums have 0.80 states per eV and atom at the Fermi level.", "The resistivity times λ is 24.9 × 10⁻¹⁶ Ω m² along a, 26.6 along c and 30.9 along b, with a harmonic mean of 27.3."]}, "run_times": {"this_property": ["r²SCAN single point with band energies, 9 runs (12 atoms, 144 k-points): from 13 s (bands at 50 k-points) to 98 s (bands at 1,881 k-points) on 16 vCPUs (AMD EPYC), summing to 5.5 min.", "BoltzTraP2, band interpolation and Boltzmann transport, 5 runs (12 atoms, 9 bands): from 5 s (50 irreducible k-points) to 32 s (1,881 irreducible k-points) on 4 vCPUs (AMD EPYC), summing to 56 s.", "Together these used 91 vCPU-minutes."]}}